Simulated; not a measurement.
{"formula": "Ca2HfO4", "space_group": "Pbam", "property": "lattice thermal conductivity", "of": {"temperature_K": 600}, "method": {"name": "the phonons' Boltzmann equation with three-phonon, four-phonon and isotope scattering, and wave-like tunnelling between branches, on forces from r²SCAN", "program": "The DFT code, phono3py 4.13 and FourPhonon 1.3, with our own scripts for the force constants", "known_error": "In our test of r²SCAN near 300 K on 7 crystals with such strongly damped phonons, it was typically a factor of 1.4 from the measured value, and mostly too low."}, "notes": ["The crystal is taken as perfectly ordered, and any mixing of its elements on one kind of site, as in a solid solution, would usually lower the conductivity, and greatly if their masses differ widely.", "The conductivity is a mean over directions, for the perfect lattice as it is at 0 K, whether or not that survives to this temperature.", "The force constants were fitted to the forces in 100 randomly displaced supercells, with Born charges found by perturbation theory with r²SCAN.", "The strongest bonds set the cubic forces' share, which says little of a loosely held atom.", "The carriers' medians are weighted by the heat that each mode carries, and that of the free path needn't be the product of the other two. These medians follow whichever modes still carry the heat, so more scattering can raise them.", "The carriers' speed along a direction is only its part that way, and the figures that name no direction are of the mean.", "Branches are counted from the lowest at each wavevector.", "The phonons' mesh has 675 wavevectors, and a listed mode's share of the heat is that of all its equivalent wavevectors together. The modes nearest Γ also stand for the longer waves that the mesh misses, so their shares, and those of the lowest frequencies, depend on the mesh.", "Tunnelling between branches is in the conductivity, and is left out of the shares of the heat and of the medians.", "The grains' walls are taken to scatter every phonon. The values by axis within one grain have the bulk crystal's tunnelling.", "Wavevectors q are in the reciprocal axes of the conventional cell.", "The values leave out spin–orbit coupling.", "The remaining notes are on the crystal's structure and ground state.", "The gap in r²SCAN is typically 20 to 30% too narrow, by our tests."], "caution": "Some of these results are doubtful; see the notes after them.", "values": {"conductivity_W_per_m_K": 4.5, "conductivity_by_axis_W_per_m_K": {"a": 3.4, "b": 3.1, "c": 7.0}, "isotopically_pure_conductivity_W_per_m_K": 4.5, "conductivity_in_100_nm_grains_W_per_m_K": 3.6, "conductivity_by_axis_within_one_100_nm_grain_W_per_m_K": {"a": 2.6, "b": 2.4, "c": 5.7}, "frequency_below_which_heat_is_carried_in_100_nm_grains_cm-1": {"50%": 105, "90%": 308}, "percent_of_heat_by_the_lowest_three_branches_in_100_nm_grains": 44, "lattice_thermal_diffusivity_mm2_per_s": 1.5, "isochoric_heat_capacity_MJ_per_m3_K": 2.98, "heat_carriers": {"median_free_path_nm": 10, "median_speed_km_per_s": 3.2, "median_lifetime_ps": 3.5, "percent_of_heat_capacity_that_carries_half_the_heat": 1.2}, "heat_carriers_along_the_best_direction": {"median_speed_km_per_s": 2.9, "median_lifetime_ps": 2.6, "percent_of_heat_capacity_that_carries_half_the_heat": 1.5}, "heat_carriers_along_the_worst_direction": {"median_speed_km_per_s": 2.3, "median_lifetime_ps": 6.2, "percent_of_heat_capacity_that_carries_half_the_heat": 0.28}, "frequency_below_which_heat_is_carried_cm-1": {"50%": 79, "90%": 269}, "percent_of_heat_by_frequency_cm-1": {"0 to 50": 29, "50 to 100": 29, "100 to 150": 13, "150 to 200": 9, "200 to 250": 8, "250 to 300": 4, "300 to 350": 3, "350 to 400": 1, "over 400": 4}, "percent_of_heat_by_branch": {"1": 15, "2": 22, "3": 19, "4": 7, "5": 5, "6": 3, "7 to 42": 29}, "modes_that_carry_the_most_heat": [{"branch": 3, "at": "q = (0, 0, 1/15)", "equivalent_wavevectors": 2, "frequency_cm-1": 49, "speed_km_per_s": 7.0, "lifetime_ps": 22, "percent_of_heat": 3.6}, {"branch": 2, "at": "q = (1/9, 0, 1/15)", "equivalent_wavevectors": 4, "frequency_cm-1": 40, "speed_km_per_s": 4.1, "lifetime_ps": 30, "percent_of_heat": 2.8}, {"branch": 3, "at": "q = (1/9, 0, 0)", "equivalent_wavevectors": 2, "frequency_cm-1": 43, "speed_km_per_s": 6.4, "lifetime_ps": 21, "percent_of_heat": 2.6}, {"branch": 2, "at": "q = (0, 0, 1/15)", "equivalent_wavevectors": 2, "frequency_cm-1": 28, "speed_km_per_s": 4.0, "lifetime_ps": 47, "percent_of_heat": 2.4}, {"branch": 2, "at": "q = (0, 1/5, 0)", "equivalent_wavevectors": 2, "frequency_cm-1": 27, "speed_km_per_s": 3.7, "lifetime_ps": 48, "percent_of_heat": 2.2}, {"branch": 2, "at": "q = (1/9, 1/5, 1/15)", "equivalent_wavevectors": 8, "frequency_cm-1": 47, "speed_km_per_s": 3.9, "lifetime_ps": 14, "percent_of_heat": 2.1}, {"branch": 3, "at": "q = (0, 1/5, 1/15)", "equivalent_wavevectors": 4, "frequency_cm-1": 63, "speed_km_per_s": 6.3, "lifetime_ps": 9.6, "percent_of_heat": 2.1}, {"branch": 2, "at": "q = (0, 1/5, 1/15)", "equivalent_wavevectors": 4, "frequency_cm-1": 34, "speed_km_per_s": 3.4, "lifetime_ps": 29, "percent_of_heat": 1.9}], "heat_capacity_weighted_anharmonic_linewidth_percent_of_frequency": 4.3, "cubic_forces_at_classical_thermal_displacements_percent_of_harmonic": 22, "four_phonon_percent_of_heat_carrying_phonons_scattering": 10, "tunnelling_percent_of_conductivity": 13}, "structure": {"cell": {"a": 5.709, "b": 9.847, "c": 3.263}, "sites": [["Ca", "4g", 0.0668, 0.3195, 0], ["Hf", "2b", 0, 0, 0.5], ["O", "4g", 0.2278, 0.0444, 0], ["O", "4h", 0.1378, 0.8065, 0.5]], "relaxed_in": "r²SCAN", "starting_structure": "a calculated one from the Materials Project"}, "ground_state": {"method": "r²SCAN", "program": "dft", "energy_above_hull_meV_per_atom": 3, "magnetic_order": "none"}, "notes_on_the_results": {"notes": ["The conductivity would be 11% higher without four-phonon scattering, and 1% lower in the relaxation-time approximation.", "Our own correction for the longest sound waves, which phono3py's mesh samples poorly, gives 11% of the conductivity.", "Tunnelling isn't calculated again for the mean values without four-phonon scattering, with one isotope of each element and in grains, but is held at 0.57 W/(m K).", "By the fitted force constants, the lowest optical mode at Γ is 77 cm⁻¹, moving the atoms mostly along c, with 96% of its kinetic energy on Hf; and the lowest mode of the waves that double the cell, at q = (0, 1/2, 0), is 58 cm⁻¹, moving the atoms mostly along c, with 76% of its kinetic energy on Hf, 13% on Ca and 11% on O.", "At 600 K its phonons are strongly damped. Heat then also shifts their frequencies, which is left out, and can change the value by a third or more.", "A separate calculation of its harmonic spectrum, by frozen waves, found no imaginary mode at its own wavevectors.", "The remaining notes are on the crystal's structure and ground state.", "Learned potentials relaxed some other structures of this formula and put them higher, and DFT didn't calculate them, so one may still be lower."]}, "run_times": {"this_property": ["Drawing of randomly displaced supercells: 1 s on 4 vCPUs (AMD EPYC).", "r²SCAN single point, 30 runs: from 14 s (70 atoms, 2 k-points) to 32 s (42 atoms, 12 k-points) on 4 vCPUs (AMD EPYC), summing to 10 min.", "r²SCAN single point, 74 runs: from 9 s (70 atoms, 4 k-points) to 31 s (70 atoms, 2×2×2 k-mesh) on 16 vCPUs, summing to 19 min.", "r²SCAN DFPT permittivity and Born charges with their ground state (14 atoms, 60 k-points, further k-points of its own for the field's response): 16 s on 16 vCPUs (AMD EPYC).", "phono3py and FourPhonon, phonon Boltzmann transport with three-phonon scattering and randomly sampled four-phonon processes, after a fit of force constants to given forces (14 atoms, 675 three-phonon q-points): 6.2 min on 16 vCPUs (Intel Xeon).", "Together these used 7.3 vCPU-hours."]}}